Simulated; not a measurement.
{"formula": "TaMnIrAl", "space_group": "F-43m", "property": "piezoelectric response", "method": {"name": "r²SCAN, from the Berry phases and stresses of strained cells, the Born charges and the vibrations at Γ, at 0 K", "program": "dft", "known_error": "In our tests of r²SCAN on three crystals like wurtzite, d₃₃ was 2 to 20% from the measured one, and a soft crystal's coefficients, or those whose electrons' and atoms' parts largely cancel, can be much further off."}, "notes": ["The coefficients are the independent ones of one domain, in Voigt's notation, with x along a and y in the plane of a and b. e is for a held strain, and d for a free crystal. Both change sign in the inverted crystal.", "The values leave out spin–orbit coupling.", "The remaining notes are on the crystal's structure and ground state.", "In an intermetallic compound, boride, carbide or silicide of a transition metal, the gap in r²SCAN can be too wide as well as too narrow."], "values": {"largest_longitudinal_e_C_per_m2": 1.36, "largest_longitudinal_d_pC_per_N": 4.6, "largest_shear_d_pC_per_N": 7.9, "size_of_hydrostatic_d_pC_per_N": 0.0, "largest_longitudinal_g_mV_m_per_N": 10.8, "largest_thickness_coupling_k2_percent": 1.0, "largest_shear_thickness_coupling_k2_percent": 2.2, "largest_clamped_film_e31f_C_per_m2": 1.26, "largest_harvesting_figure_GPa": 3.8, "e_C_per_m2": {"e14": -1.18}, "d_pC_per_N": {"d14": -7.9}, "elastic_constants_GPa": {"C11": 432, "C12": 164, "C44": 149}}, "structure": {"cell": {"a": 6.078}, "sites": [["Ta", "4a", 0, 0, 0], ["Mn", "4c", 0.25, 0.25, 0.25], ["Ir", "4d", 0.75, 0.75, 0.75], ["Al", "4b", 0.5, 0.5, 0.5]], "relaxed_in": "r²SCAN", "starting_structure": "a calculated one from the Open Quantum Materials Database"}, "ground_state": {"method": "r²SCAN", "program": "dft", "energy_above_hull_meV_per_atom": 0, "magnetic_order": "none"}, "notes_on_the_results": {"notes": ["The longitudinal e is largest in size along [111], at −1.36 C/m². Of that, −0.39 comes from the electrons with the atoms held, and −0.97 from the atoms' shifts, to which the vibration at 174 cm⁻¹ (57% Ta and 39% Ir, by kinetic energy) gives −1.47.", "A plate's most nearly longitudinal thickness vibration has a coupling k² of up to 1.0%, with the plate's normal along [111]. Along it, the static permittivity with the cell held is 46.7, and the stiffness against stretching is 452 GPa. A shear thickness vibration's k² is up to 2.2%, with the normal along [110]. Its motion is along (x, y, z) = (0.00, 0.00, 1.00), with an e of 1.18 C/m² in size and a stiffness at zero field of 149 GPa. The static permittivity along that normal is 46.7.", "In a film that its substrate holds in the plane, the transverse coefficient e₃₁,f, which is the charge on its faces for a stretch in the plane, is up to 1.26 C/m² in size, with the film's normal along (x, y, z) = (0.43, 0.43, 0.79). With that normal, e₃₁,f is +1.26 C/m² for a stretch along (x, y, z) = (0.71, −0.71, 0.00), against +0.46 for one across that. Of the +1.26, +0.36 comes from the electrons with the atoms held, and +0.90 from the atoms' shifts, to which the vibration at 174 cm⁻¹ (57% Ta and 39% Ir, by kinetic energy) gives +1.36. The harvesting figure e₃₁,f²/ε is up to 3.8 GPa, with the normal along (x, y, z) = (0.43, 0.43, 0.79), where the film's relative permittivity is 47.3.", "In size, the largest longitudinal d is 4.6 pC/N, along [111]. The largest voltage coefficient g of a plate with electrodes on its faces, which is d over the free crystal's permittivity, both along its normal, is 10.8 mV m/N, along [111]. The largest shear coefficient of any cut is 7.9 pC/N in size, with the field along [001], and the shear in the plane normal to the field. The crystal isn't polar, so an equal pressure on all sides gives no polarisation."]}, "run_times": {"this_property": ["r²SCAN DFPT Γ-point phonons, permittivity and Born charges with their ground state (4 atoms, 9×9×9 k-mesh, further k-points of its own for the field's response): 27 s on 4 vCPUs (AMD EPYC).", "r²SCAN single point with Berry-phase polarisation, 3 runs (4 atoms, 11×11×11 k-mesh): 12 to 25 s each on 4 vCPUs (AMD EPYC), summing to 62 s.", "Together these used 5.9 vCPU-minutes."]}}